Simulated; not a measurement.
{"formula": "Sc2PdZn6", "space_group": "C2/m", "property": "orbital make-up of the electronic states", "method": {"name": "r²SCAN, with Löwdin's projections of the states", "program": "our DFT code", "known_error": "In our tests on 61 crystals, our DFT code and VASP agreed within 0.05 eV on a centre and 1 point on a share nine times in ten, but another choice of orbitals often changes a share by 10 to 60% of itself, and typically moves a centre by 0.1 eV, or by 0.3 for an early metal's d and 0.7 for a metal's p."}, "notes": ["Our DFT code projects the states on free atoms' orbitals, made orthogonal by Löwdin's method, and our own script averages over energy, so counts and shares are approximate.", "A shell's centre is the mean energy of the middle 80% of its filled states, over all its element's atoms, and its marks are the means around their 10% and 90% points. Its count includes its share of the bonds, so a formally empty shell has one too.", "In our tests against measurement (in arXiv:1505.05245 and arXiv:2007.11150), r²SCAN put the d states of Zn and Cd 1.6 to 3.2 eV too high.", "Energies are from the Fermi level, and states are counted down to −12 eV, or −17 for Sc 3d and Zn 3d. A shell may have gaps between its marks, so its centre is a mean and needn't be a level. Weight in a distant band can pull a mark far out, and the centre too.", "Densities of states are of both spins, and are converged to about 5%, except beside narrow peaks and in dips. Those at the Fermi level are averaged over about 0.1 eV, so beside a steep edge they take in its tail.", "The d shell of Sc is wide enough to take in part of the neighbours' states, so its weight in the filled states and at the Fermi level can be too high."], "caution": "Some of these results are doubtful; see the notes after them.", "values": {"filled_shells": {"Sc 3d": {"electrons_per_atom": 2.1, "centre_eV": -1.74, "lower_mark_eV": -5.5, "upper_mark_eV": -0.2}, "Pd 4d": {"electrons_per_atom": 9.5, "centre_eV": -3.52, "lower_mark_eV": -5.1, "upper_mark_eV": -2.4}, "Zn 3d": {"electrons_per_atom": 10.0, "centre_eV": -7.59, "lower_mark_eV": -8.1, "upper_mark_eV": -7.1}}, "states_at_the_fermi_level_per_eV_per_atom": 0.44, "mean_states_per_eV_per_atom_in_ranges_from_the_fermi_level": {"−1.5 to 0 eV": 0.44, "−0.3 to 0 eV": 0.45, "0 to 0.3 eV": 0.51, "0 to 1.5 eV": 0.56}, "shares_at_the_fermi_level_percent": {"Sc 3d": 53, "Pd 4d": 4, "Zn 3d": 1, "the rest": 42}, "states_at_the_fermi_level_per_eV_per_atom_of_its_element": {"Sc 3d": 1.04, "Pd 4d": 0.17, "Zn 3d": 0.009}}, "structure": {"cell": {"a": 9.015, "b": 5.593, "c": 5.8, "beta": 95.77}, "sites": [["Sc", "4i", 0.3361, 0, 0.1324], ["Pd", "2a", 0, 0, 0], ["Zn", "4i", 0.1607, 0, 0.6802], ["Zn", "8j", 0.1001, 0.2717, 0.3411]], "relaxed_in": "r²SCAN", "starting_structure": "a calculated one from the Alexandria database"}, "ground_state": {"method": "r²SCAN", "program": "our DFT code", "energy_above_hull_meV_per_atom": 57, "magnetic_order": "none"}, "notes_on_the_results": {"notes": ["Within 1.5 eV of the Fermi level the density of states, per eV and atom and averaged over about 0.1 eV, is highest (0.74) at +0.40 eV. Within 1.5 eV of the Fermi level it is lowest (0.33) at the lower end of that range.", "The rest of the states lies in shells that aren't named, such as most elements' outer s, or in no orbital, as between the atoms. At the Fermi level it is so large that the named shells are a poor description. Most metals' empty p shells aren't projected on, so their neighbours' counts and shares take in part of that weight."]}, "run_times": {"this_property": ["Our DFT code, r²SCAN single point with density of states (9 atoms, 384 k-points, 2,352-point k-mesh for the density of states): 28 s on 16 vCPUs (AMD EPYC)."]}}